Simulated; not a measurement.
{"formula": "Cu2HgSnTe4", "space_group": "I-42m", "property": "point defect", "of": {"defect": "Co on Sn's site"}, "method": {"name": "HSE06 supercell at one k-point, with the atoms held where r²SCAN+rVV10 left them after a search in PBEsol, and corrected for its size", "program": "VASP 6.6.1, with our DFT code for the band gap and the permittivities, and pydefect 0.10.1 for the correction", "known_error": "Twelve levels of V to Ni in five semiconductors, none an oxide or halide, lay 0.2 eV too near the valence band on average and up to 0.75; those tests had no host whose gap r²SCAN closes."}, "notes": ["Charges from +1 to −3 were calculated, in a supercell of 48 atoms whose images lie 11.6 Å apart. There, at one mean-value k-point, away from Γ, VASP relaxed 22 defect structures with PBEsol, and then, with r²SCAN+rVV10, the best at each charge that the defect held. A relaxation stops, often at its first step in the second functional, once it is predicted to gain under 4 meV more in the first or 8 meV in the second, and that gain is counted. One that runs out of steps may have up to 50 meV left. The size correction (after Kumagai and Oba) uses a static permittivity of 13.0 to 14.7 by axis, from our DFT code's perturbation theory with r²SCAN. That functional gives this crystal next to no gap, so the permittivity is a rough one, from a coarse k-mesh that avoids the points of high symmetry, and with the response to a field in HSE06.", "Where Co has a partly filled d or f shell, its levels are less sure, since its structures and spins are r²SCAN's, and a hybrid too can misplace such a shell.", "Only the nearest neighbours are listed, so longer bonds may be left out.", "The remaining notes are on the crystal's structure and ground state.", "r²SCAN+rVV10 puts Cu's and Ag's filled d levels too high, so such a compound's gap is typically 0.6 to 1.1 eV too narrow, and can close."], "caution": "Some of these results are doubtful; see the notes after them.", "values": {"host_band_gap_eV": 0.39}, "structure": {"cell": {"a": 6.22, "c": 12.295}, "sites": [["Cu", "4d", 0, 0.5, 0.25], ["Hg", "2a", 0, 0, 0], ["Sn", "2b", 0, 0, 0.5], ["Te", "8i", 0.2476, 0.2476, 0.3574]], "relaxed_in": "r²SCAN+rVV10", "starting_structure": "a calculated one from the Materials Project"}, "ground_state": {"method": "r²SCAN+rVV10", "program": "our DFT code", "energy_above_hull_meV_per_atom": 2, "magnetic_order": "none"}, "notes_on_the_results": {"notes": ["VASP then ran HSE06 on four of the defect's structures and on the perfect cell, with the atoms held. Those are the states that were stable in r²SCAN or might become so, and the hybrid hasn't tested any other charge. The valence-band top is the perfect cell's highest level, moved by r²SCAN's step from its k-point to the true top, and the gap of 0.4 eV is HSE06's by our DFT code. Spin–orbit coupling is left out, and may narrow that gap by up to a few tenths of an eV.", "As the Fermi level rises through the gap, the defect's charge seems to go from 0 to −2. (0/−2) isn't settled: at a charge of −1, a further hole may well be held like the one before it, but this method can't show by how much. The charge of 0 may not be stable at all, since the state at a charge of −1 may lie lower. No positive state was found to be stable in the gap.", "Counting from the valence-band top, the study from r²SCAN+rVV10's energies, in the same gap, has (+1/−1) unsettled at 0.12 eV; (−1/−2) at 0.35 eV. Not all of that study's levels are settled.", "At a charge of −2, with three unpaired electrons and 90% of the atoms' spin on one Co, it has 4 Te at 2.57 Å, where Sn had 4 Te at 2.80 Å. At a charge of 0, with one unpaired electron and 66% of the atoms' spin on one Co, it has 4 Te at 2.54 Å, where Sn had 4 Te at 2.80 Å.", "In HSE06 some of the charge is in a band at a charge of −1, so that state is left out.", "At a charge of 0, HSE06 leaves a force of 0.7 eV/Å, net of any in the perfect cell, on an atom, so that state might gain up to some tenths of an eV by relaxing. At a charge of 0 a carrier has a wide orbital, which in so small a cell gains up to 0.09 eV too much by exchange with itself, so it may be bound that much less.", "These further numbers aren't settled. A state at a charge of −1 isn't counted, since some of the charge is in a band. If it is counted, then by HSE06's own states, at +1, 0, −1 and −2, the metastable (−1/−2) lies 0.15 eV above the valence-band top, and (0/−2) lies 0.19 eV below the conduction-band bottom. The energy of so spread a hole depends on the cell. At its one k-point, the perfect crystal's highest filled level lies 0.14 eV below the valence-band top, and the hole gains up to 0.09 eV by exchange with itself.", "In r²SCAN+rVV10 the crystal's bands meet or nearly do, so its step to the valence-band top is rough."]}, "run_times": {"this_property": ["Our DFT code, r²SCAN single point, 2 runs (8 atoms): 10 s (36 k-points) and 32 s (392 k-points) on 4 vCPUs (Intel Xeon).", "Our DFT code, r²SCAN single point with band energies, 2 runs (8 atoms, 200 k-points): 13 s (bands at 100 k-points) and 20 s (bands at 301 k-points) on 16 vCPUs (AMD EPYC).", "Our DFT code, r²SCAN single point with band energies, 2 runs (8 atoms): 13 s (75 k-points, bands at 4 k-points) and 23 s (200 k-points, bands at 7 k-points) on 4 vCPUs (Intel Xeon).", "Our DFT code, HSE06 single point with band energies, 2 runs (8 atoms, 75 k-points): 35 s (bands at 1 k-point) and 80 s (bands at 3 k-points) on 16 vCPUs (AMD EPYC).", "Our DFT code, HSE06 single point (8 atoms, 75 k-points): 46 s on 16 vCPUs (AMD EPYC).", "Our DFT code, r²SCAN DFPT permittivity and Born charges with their ground state, stopped by an error (8 atoms, 32 k-points): 17 s on 16 vCPUs (AMD EPYC).", "Our DFT code, HSE06 DFPT permittivity and Born charges with their ground state (8 atoms, 32 k-points): 32 min on 16 vCPUs (AMD EPYC).", "Our DFT code, r²SCAN DFPT Γ-point phonons with their ground state (8 atoms, 32 k-points): 43 min on 4 vCPUs (Intel Xeon).", "pydefect, finite-size charge corrections, 30 runs: 2 to 3 s each on 4 vCPUs (AMD EPYC), summing to 81 s.", "Its runs, timed or not, include those on the perfect crystal, and the semilocal search for the defect's structures."]}}